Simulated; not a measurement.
{"formula": "Cs3PdH7", "space_group": "P4/mbm", "property": "refractive index and optical absorption", "method": {"name": "r²SCAN by independent particles, moved to HSE06's gap, without excitons, local fields, phonons or spin–orbit coupling", "program": "dft", "known_error": "In our tests on 54 crystals with direct gaps over 1.2 eV, it missed the refractive index measured below the gap by 3% on average, while Abbe numbers were about a quarter too high, and absorption near the edge was often only half the measured."}, "notes": ["The onsets share the error of HSE06's gap. In our tests on nine compounds of Pd, Pt or Ir without moments, none an oxide, fluoride or chloride, HSE06 missed the measured gap by 0.3 eV on average, either way.", "The remaining notes are on the crystal's structure and ground state.", "The gap in r²SCAN is typically 20 to 30% too narrow, by our tests."], "values": {"refractive_index_at_long_wavelengths": 1.82, "electronic_permittivity": 3.3, "refractive_index_at_589_nm": 1.87, "refractive_index_at_589_nm_by_polarisation": {"across c": 1.87, "along c": 1.89}, "birefringence_at_long_wavelengths": 0.019, "birefringence_at_589_nm": 0.022, "abbe_number": 19, "onset_of_direct_absorption_at_1_per_μm_eV": 4.03, "onset_above_band_gap_eV": 1.04, "onset_of_direct_absorption_at_10_per_μm_eV": 4.72, "direct_absorption_at_589_nm_per_μm": 0, "efficiency_of_an_ideal_solar_cell_0.5_μm_thick_by_direct_absorption_percent": 0.8}, "structure": {"cell": {"a": 8.391, "c": 6.241}, "sites": [["Cs", "2a", 0, 0, 0], ["Cs", "4h", 0.1913, 0.6913, 0.5], ["Pd", "2d", 0, 0.5, 0], ["H", "2b", 0, 0, 0.5], ["H", "4g", 0.1372, 0.6372, 0], ["H", "8k", 0.4022, 0.9022, 0.1837]], "relaxed_in": "r²SCAN", "starting_structure": "a guess, made by putting other elements into another crystal's structure, and relaxing or resizing it with learned potentials"}, "ground_state": {"method": "r²SCAN", "program": "dft", "energy_above_hull_meV_per_atom": 3, "magnetic_order": "none"}, "notes_on_the_results": {"notes": ["Every transition is moved up by 0.65 eV, which makes the least direct gap 3.15 eV, as in HSE06. The band gap in HSE06 is 2.99 eV, and without phonons nothing is absorbed between the two.", "The transition across r²SCAN's least direct gap, at Z, is weak: its Kane energy 2|p|²/m is 0.23 eV, as a mean over polarisations (0.35 across c and 0.00 along c). That is summed over the 3 transitions within about 0.03 eV of the lowest. The first transition at that point whose mean Kane energy is 1 eV or more lies 1.61 eV higher.", "Direct absorption that is under 1 per μm, but can still matter in a thick piece, begins at the least direct gap of 3.15 eV.", "The polarisations' onsets lie close together: their spread, from where one reaches 1 per μm to where all do, is 0.02 eV.", "Up to 10 eV, the mean ε₂, smoothed by 0.1 eV, has peaks of 7.9 at 5.4 eV, 2.1 at 7.2 eV and 2.2 at 8.0 eV.", "Sunlight (AM1.5G) offers 1.9 mA/cm² above the band gap of 2.99 eV, of which a film 500 nm thick on a mirror, with no reflection at its front, absorbs 0.3 by direct transitions. With only the radiative loss of a perfect absorber with that gap, a film's efficiency would be 0.8%."]}, "run_times": {"this_property": ["HSE06 single point with band energies (22 atoms, 36 k-points, bands at 2 k-points): 33 s on 16 vCPUs (Intel Xeon).", "r²SCAN single point with independent-particle optics (22 atoms, 54 k-points, 147 bands, k·p interpolation between the k-points): 2.9 min on 4 vCPUs (Intel Xeon).", "r²SCAN single point with independent-particle optics (22 atoms, 54 k-points, 1 k-point for the optics, 50 empty bands): 43 s on 4 vCPUs (Intel Xeon).", "Together these used 23 vCPU-minutes."]}}